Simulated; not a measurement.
{"formula": "Sr2CoWO6", "space_group": "C2/m", "property": "lattice thermal conductivity", "of": {"temperature_K": 300}, "method": {"name": "harmonic phonons by finite displacements in r²SCAN+U", "program": "Our DFT code for the forces and phonopy 4.13 for the interpolation, with our own scripts for the force constants and sums", "known_error": "In our tests of r²SCAN, 11 of 136 crystals with a measured structure had an imaginary mode, and in 7 crystals whose lowest mode was at 20i to 73i cm⁻¹, VASP's lay within 9 cm⁻¹ of it."}, "notes": ["Wavevectors q are in the reciprocal axes of the conventional cell.", "The values leave out spin–orbit coupling.", "The remaining notes are on the crystal's structure and ground state.", "A measured crystal that otherwise matches it is reported with a distortion to a lower symmetry, which the calculated one lacks.", "In our tests on oxides, the gap in r²SCAN with a U missed measured ones by 0.5 eV on average, and was about as often too wide as too narrow.", "r²SCAN+U can choose the wrong magnetic order, or give one to a crystal that really has none."], "caution": "Some of these results are doubtful; see the notes after them.", "structure": {"cell": {"a": 9.719, "b": 5.596, "c": 5.647, "beta": 125.54}, "sites": [["Sr", "4i", 0.2512, 0, 0.7467], ["Co", "2a", 0, 0, 0], ["W", "2d", 0, 0.5, 0.5], ["O", "4i", 0.2608, 0, 0.2042], ["O", "8j", 0.03, 0.2595, 0.2917]], "relaxed_in": "r²SCAN+U (U = 2.3 eV on Co and 3 eV on W)", "starting_structure": "a calculated one from the Materials Project"}, "values": {"conductivity_W_per_m_K": null}, "ground_state": {"method": "r²SCAN+U", "program": "our DFT code", "energy_above_hull_meV_per_atom": 0, "magnetic_order": "antiferromagnetic"}, "notes_on_the_results": {"notes": ["No conductivity was calculated, since the Boltzmann equation needs every phonon to be real.", "There are imaginary modes at 1 of the 6 wavevectors that were calculated. The lowest calculated mode is 50i cm⁻¹ at the zone-boundary point q = (1, 0, 0). It has 60% of its kinetic energy on O and 40% on Sr. O moves furthest. So the crystal would distort at 0 K, unless zero-point motion prevents it. Heat can make such a structure stable, which harmonic phonons can't show."]}, "run_times": {"this_property": ["Our DFT code, r²SCAN+U single point, 85 runs (spin-polarised): from 16 s (20 atoms, 64 k-points) to 2.9 min (40 atoms, 32 k-points) on 16 vCPUs, summing to 84 min.", "Our DFT code, PBEsol+U single point, 4 runs (20 atoms, spin-polarised): from 10 s (24 k-points, light settings) to 20 s (32 k-points) on 4 vCPUs, summing to 60 s.", "Our DFT code, PBEsol+U single point (20 atoms, 192 k-points, spin-polarised): 18 s on 16 vCPUs (AMD EPYC).", "Our DFT code, PBEsol+U search for the lowest filling of the orbitals, 2 runs (20 atoms, 15 k-points, spin-polarised, light settings): 7 to 79 s each on 4 vCPUs.", "Our DFT code, PBEsol+U relaxation (20 atoms, 32 k-points, spin-polarised, 5 steps): 13 s on 16 vCPUs (AMD EPYC).", "Our DFT code, PBEsol+U single point with band energies, 3 runs (20 atoms, 192 k-points, spin-polarised): from 15 s (bands at 10 k-points) to 27 s (bands at 91 k-points) on 16 vCPUs (AMD EPYC), summing to 65 s.", "Our DFT code, PBEsol+U DFPT permittivity and Born charges with their ground state (20 atoms, 64 k-points, further k-points of its own for the field's response, spin-polarised): 2.8 min on 16 vCPUs (AMD EPYC).", "phonopy, phonon spectrum and thermal properties from given force constants (10 atoms): 5 s on 4 vCPUs (AMD EPYC).", "phonopy, phonon density of states from given force constants (10 atoms): 3 s on 4 vCPUs (AMD EPYC).", "Together these used 24 vCPU-hours."]}}